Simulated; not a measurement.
{"formula": "Tl3BO3", "space_group": "P6_3/m", "property": "elastic stiffness", "method": {"name": "r²SCAN, from the stresses under strains of about 1% with the atoms relaxed, at 0 K", "program": "dft", "known_error": "In our tests of r²SCAN on semiconductors and insulators without moments, the bulk modulus was typically 6% from the measured one (167 crystals), and the shear modulus 4%, mostly too high (57)."}, "notes": ["The constants are the independent ones, in Voigt's notation, with x along a and y in the plane of a and b.", "The first three moduli are a polycrystal's, as Hill's means of Reuss's and Voigt's bounds, and they give the sound speeds and the Debye temperature. The hydrostatic bulk modulus is a single crystal's, in the limit of zero pressure. The minimum conductivity is Cahill's estimate of what vibrations alone would carry in the same solid fully disordered, at high temperature, and isn't the crystal's.", "An elastically stable crystal can still have unstable vibrations.", "The values leave out spin–orbit coupling.", "The remaining notes are on the crystal's structure and ground state.", "The gap in r²SCAN is typically 20 to 30% too narrow, by our tests."], "structure": {"cell": {"a": 9.317, "c": 3.737}, "sites": [["Tl", "6h", 0.3567, 0.0588, 0.25], ["B", "2c", "1/3", "2/3", 0.25], ["O", "6h", 0.1621, 0.5906, 0.25]], "relaxed_in": "r²SCAN", "starting_structure": "a measured one from the Crystallography Open Database"}, "values": {"bulk_modulus_GPa": 25.8, "shear_modulus_GPa": 12.7, "young_modulus_GPa": 32.7, "poisson_ratio": 0.29, "elastically_stable": true, "elastic_constants_GPa": {"C11": 49.6, "C12": 10.0, "C13": 19.9, "C33": 33.8, "C44": 10.2}, "density_g_per_cm3": 7.94, "hydrostatic_bulk_modulus_GPa": 25.7, "bulk_modulus_bounds_GPa": [25.7, 25.8], "shear_modulus_bounds_GPa": [11.8, 13.6], "universal_anisotropy_index": 0.77, "bulk_over_shear_modulus": 2.03, "young_moduli_along_x_y_z_GPa": [37.8, 37.8, 20.5], "linear_compressibilities_along_x_y_z_per_TPa": [11.4, 11.4, 16.2], "longitudinal_sound_speed_km_per_s": 2.32, "transverse_sound_speed_km_per_s": 1.26, "mean_sound_speed_km_per_s": 1.41, "debye_temperature_K": 154, "minimum_lattice_thermal_conductivity_W_per_m_K": 0.37}, "ground_state": {"method": "r²SCAN", "program": "dft", "energy_above_hull_meV_per_atom": 0, "magnetic_order": "none"}, "run_times": {"this_property": ["r²SCAN relaxation in a fixed cell for the elastic constants, 5 runs (14 atoms, 128 k-points): from 12 s (1 step) to 2.1 min (5 steps) on 4 vCPUs, summing to 4.7 min."]}}